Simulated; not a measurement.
{"formula": "CsTiVF6", "space_group": "Imma", "property": "magnetic ground state among collinear orders", "method": {"name": "r²SCAN+U (U = 1.4 eV on Ti and 1 eV on V)", "program": "dft", "known_error": "On oxides and halides with a U in our tests, it told rightly whether a magnet has a net moment or is an antiferromagnet in 158 of 184, missed measured ordered moments by 0.3 μB on average, and gave an order to 10 of 11 that really have none. Its competing phases and elements may have used any of our builds. Put on one zero, their energies agreed within 0.13 meV per atom in nine of ten, but about one magnetic run in fifty ended in another state."}, "notes": ["The moments are spins alone, and a site's is that within a sphere whose radius is about 0.4 of its atom's shortest bond.", "In our tests on five chlorides and bromides, the gap in r²SCAN with a U was up to 1.5 eV too narrow. We have tested no fluoride, whose gap may be several eV too narrow."], "caution": "Some of these results are doubtful; see the notes after them.", "values": {"magnetic_order": "ferromagnetic", "kind_of_order_is_decided_in_this_method": true, "net_moment_μB_per_formula_unit": 4.0, "magnetisation_T": 0.31, "site_moments_μB": {"Ti": 0.75, "V": 2.23}, "list_of_orders": [{"order": "parallel spins", "energy_meV_per_magnetic_atom": 0}, {"order": "spins opposed in 1/8 of the Ti–V pairs at 3.74 Å, 1/4 of the Ti–Ti pairs at 3.76 Å and none of the V–V pairs at 3.77 Å", "energy_meV_per_magnetic_atom": 1.9}, {"order": "spins opposed in 1/4 of the Ti–V pairs at 3.74 Å, half of the Ti–Ti pairs at 3.76 Å and none of the V–V pairs at 3.77 Å", "energy_meV_per_magnetic_atom": 3.8}, {"order": "Ti opposed to V (spins opposed in all of the Ti–V pairs at 3.74 Å, none of the Ti–Ti pairs at 3.76 Å and none of the V–V pairs at 3.77 Å)", "energy_meV_per_magnetic_atom": 12.6}]}, "structure": {"cell": {"a": 7.531, "b": 7.512, "c": 10.497}, "sites": [["Cs", "4e", 0, 0.25, 0.6194], ["Ti", "4a", 0, 0, 0], ["V", "4c", 0.25, 0.25, 0.25], ["F", "4e", 0, 0.25, 0.3281], ["F", "4e", 0, 0.25, 0.9304], ["F", "16j", 0.1906, 0.0474, 0.1223]], "relaxed_in": "r²SCAN+U (U = 1.4 eV on Ti and 1 eV on V)", "starting_structure": "a calculated one from the Alexandria database"}, "ground_state": {"method": "r²SCAN+U", "program": "dft", "energy_above_hull_meV_per_atom": 0}, "notes_on_the_results": {"notes": ["By their coarse meshes of k-points, the list's energies can be several meV off.", "This is the lowest state found from 16 collinear starts. The list's distances and energies, per Ti or V atom, are from rougher runs with fewer k-points, on the structure relaxed from parallel spins. With the full k-points, and relaxed only where that promised a gain, the best other state of short period (spins opposed in 1/4 of the Ti–V pairs at 3.74 Å, half of Ti–Ti at 3.76 Å and none of V–V at 3.77 Å) lies 3.7 meV per Ti or V atom higher. An order that turns over less often, as with two layers up and two down, or unevenly, as with one spin in four, lies closer to parallel spins, at +1.9 meV per Ti or V atom with the full k-points, but isn't counted as the best other state. The list leaves out further states, from +3.8 up.", "The electrons with a U may settle in several states, and this is the lowest that a search found in this cell."]}}